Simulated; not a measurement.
{"formula": "Sr4Hf3SnO12", "space_group": "P-1", "property": "point defect", "of": {"defect": "Sr on Hf's site", "site": ["Hf", "1b", 0, 0, 0.5]}, "method": {"name": "r²SCAN supercell at one k-point, searched from several starting structures in PBEsol, corrected for its size, and set against HSE06's band edges", "program": "VASP 6.6.1, with our DFT code for the band edges and the permittivity, and pydefect 0.10.1 for the correction"}, "notes": ["This Sr has no valence electron left to give once the defect's charge is −2, so at 0 the further holes are on the host's atoms. Only the nearest neighbours are listed, so longer bonds may be left out.", "The remaining notes are on the crystal's structure and ground state.", "The gap in r²SCAN is typically 20 to 30% too narrow, by our tests."], "caution": "Some of these results are doubtful; see the notes after them.", "structure": {"cell": {"a": 5.757, "b": 5.779, "c": 8.146, "alpha": 90.03, "beta": 90.02, "gamma": 90.03}, "sites": [["Sr", "2i", 0.0061, 0.5249, 0.2511], ["Sr", "2i", 0.4955, 0.0256, 0.2514], ["Hf", "1a", 0, 0, 0], ["Hf", "1b", 0, 0, 0.5], ["Hf", "1e", 0.5, 0.5, 0], ["Sn", "1h", 0.5, 0.5, 0.5], ["O", "2i", 0.0668, 0.0145, 0.7498], ["O", "2i", 0.215, 0.285, 0.035], ["O", "2i", 0.2227, 0.2787, 0.4638], ["O", "2i", 0.2792, 0.7775, 0.4647], ["O", "2i", 0.2851, 0.7848, 0.0346], ["O", "2i", 0.4323, 0.5134, 0.749]], "relaxed_in": "r²SCAN", "starting_structure": "a guess, made by putting other elements into another crystal's structure, and relaxing or resizing it with learned potentials"}, "values": {"stable_charges": null, "transition_levels": null}, "ground_state": {"method": "r²SCAN", "program": "our DFT code", "energy_above_hull_meV_per_atom": 0, "magnetic_order": "none"}, "notes_on_the_results": {"notes": ["Charges from +4 to −2 were calculated, in a supercell of 80 atoms whose images lie 11.5 Å apart. There, at one mean-value k-point, away from Γ, VASP relaxed 28 defect structures with PBEsol, and then, with r²SCAN, the best at each charge that the defect held. A relaxation stops, often at its first step in the second functional, once it is predicted to gain under 4 meV more in the first or 8 meV in the second, and that gain is counted. One that runs out of steps may have up to 50 meV left. The size correction (after Kumagai and Oba) uses a static permittivity of 23 to 28 by axis. Of three sites it is on the one that is lowest at a charge of −2, by 0.09 and 0.16 eV in PBEsol. Its other charges were started only there, and on another site its levels may differ.", "The band edges are HSE06's, by our DFT code, 5.9 eV apart. Aligned by the mean electrostatic potential, HSE06's valence-band top lies 0.75 eV below r²SCAN's, and its conduction-band bottom 0.25 eV above r²SCAN's, whose gap is 4.93 eV with the supercell's settings. These values leave out spin–orbit coupling, which hardly changes the ground state's gap. Unless it is said below, a deep level stays put while those edges move, so its depth changes by that edge's shift.", "The defect's levels aren't settled, since at a charge of +3 a run didn't finish or didn't settle.", "The study goes on without counting those runs of the defect, so none of the numbers below is settled. As the Fermi level rises through the gap, the defect's charge goes from 0 to −1, then −2. (0/−1) isn't settled: it comes out 0.16 eV above the valence-band top and 5.77 eV below the conduction-band bottom, but would move towards the trapped hole's level by as much as that one is too deep. The crossing (0/−2) doesn't depend on that, and lies 0.86 eV above the valence-band top. (−1/−2) lies 1.56 eV above the valence-band top and 4.36 eV below the conduction-band bottom: its hole traps itself on a pair of O that were 2.77 Å apart. That comes from the closed shell's own orbital, counted from the band edge, which avoids the self-interaction that spreads such a carrier. This level moves with that edge, so HSE06's shift is no part of its depth.", "At a charge of −2, it has 6 O at 2.32 Å, where Hf had 6 O at 2.08 Å. At a charge of 0, it has 6 O at 2.25 to 2.37 Å, where Hf had 6 O at 2.08 Å, and one O atom has moved 1.2 Å off its site, and two O have formed a bond of 1.52 Å. At a charge of −1 the defect has the trapped hole. It is shared by two O, which close from 2.77 to 2.34 Å and hold 49% and 36% of its orbital.", "Formation energy, not settled: 1.02 eV with the Fermi level in mid-gap (5.23 eV at the valence-band top and −4.91 eV at the conduction-band bottom), under the conditions of growth that favour the defect most, with chemical potentials, counted from the elements at 0 K, of −4.87 eV for Sr and −10.09 eV for Hf, in equilibrium with O₂ gas at 1000 K and 1 bar, solid SrHfO₃ from the Materials Project and solid Sr₂SnO₄ from the Materials Project. Under the conditions that favour it least, it costs 3.51 eV more. Where the energy is below zero, the defect would form until it had moved the Fermi level.", "At a charge of −1 the defect can capture an electron from the conduction-band bottom, which frees 4.36 eV. Its luminescence isn't settled, since its levels aren't, so these numbers are only for information. The atoms then move, by 4.2 amu^½ Å in mass-weighted distance, and give 1.43 eV to phonons, so the emission peaks at 2.93 eV. Of that relaxation, 0.38 eV is the correction for the cell's size, mostly for the ions' polarisation beyond it. The motion and its forces are only those within the cell. By the forces that set off that motion, the phonons' mean energy is 52 meV, and so the Huang–Rhys factor is 27. That makes the band 0.64 eV wide at half its height in the cold, and 0.74 eV at 300 K. The two states' parabolas cross 1.5 eV up, which is the classical barrier to capture without light. Any error in HSE06's gap passes into these energies.", "At a charge of +3 at least one starting structure didn't settle, or rearranged the whole cell, and is left out. At a charge of +1, r²SCAN's own state would be stable. It is left out, since this method can't put a further hole's energy on the same footing as the trapped first one's, so the defect may well turn positive.", "These further numbers aren't settled. A state at a charge of +3 isn't counted, since this method can't put a further, loosely held hole on the same footing as the trapped first one. If it is counted, then by r²SCAN's own states, at +3, +2, +1, 0, −1 and −2, without the trapped one, (+3/0) lies 0.35 eV above the valence-band top. A carrier in a wide orbital is counted from its band edge there, and moves with it from r²SCAN to HSE06. The energy of so spread a hole depends on the cell. At its one k-point, the perfect crystal's highest filled level lies 0.03 eV below the valence-band top."], "on_the_method": {"known_error": "This sort of defect wasn't checked systematically, but donors' levels deeper than 0.1 eV were 0.4 eV from measured ones on average, and anion vacancies' 0.6 eV; formation energies were 0.5 eV off for Schottky and Frenkel pairs, nearly all in halides, and a like calculation of neutral oxygen vacancies was 0.8 eV off."}}, "run_times": {"this_property": ["Our DFT code, r²SCAN single point (20 atoms, 36 k-points): 15 s on 4 vCPUs (Intel Xeon).", "Our DFT code, HSE06 single point with band energies (20 atoms, 24 k-points, bands at 2 k-points): 1.9 min on 16 vCPUs (AMD EPYC).", "Our DFT code, r²SCAN single point with band energies (20 atoms, 64 k-points, bands at 4 k-points): 11 s on 16 vCPUs (AMD EPYC).", "Our DFT code, r²SCAN DFPT Γ-point phonons, permittivity and Born charges with their ground state (20 atoms, 36 k-points, further k-points of its own for the field's response): 65 s on 16 vCPUs (AMD EPYC).", "pydefect, finite-size charge corrections, 31 runs: 2 to 7 s each on 4 vCPUs, summing to 1.8 min.", "Its runs, timed or not, include those on the perfect crystal, and any on an element, but not those behind its hull of competing phases."]}}